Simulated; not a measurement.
{"material": "amorphous Ge₃₂S₄₈Te₂₀", "nominal_atomic_percent": {"Ge": 32.0, "S": 48.0, "Te": 20.0}, "how_its_cells_were_made": "A learned potential (a NEP) cooled 6 melts of about 100 atoms (starting temperature 1200 K) at 0.7 K/ps, under 0.3 GPa, and another, PET-MAD, annealed them. VASP, in r²SCAN+rVV10 without spin, then relaxed each glass's atoms and volume at 0 K. The melts were cooled under a load, which was chosen to bring six trial glasses near their measured densities. So fast a quench leaves more disorder than a real glass has, and the composition may really crystallise or unmix.", "cell": "Number 6 of 6. One cell's values scatter about the glass's.", "atoms_in_the_cell": {"Ge": 32, "S": 48, "Te": 20}, "structure": {"method": "A learned potential's quench, last relaxed in r²SCAN+rVV10 by our DFT code.", "cubic_cell_side_angstrom": 14.212, "positions_angstrom": {"Ge": [[9.2, 10.75, 13.57], [3.06, 0.13, 4.51], [11.28, 4.89, 1.69], [11.21, 13.28, 0.27], [6.19, 5.03, 9.25], [5.64, 2.11, 7.04], [0.74, 7.78, 8.48], [10.38, 10.75, 2.5], [12.01, 8.62, 10.01], [2.49, 9.71, 2.39], [9.58, 2.23, 0.24], [3.89, 13.39, 8.98], [3.1, 2.02, 7.38], [7.55, 9.46, 11.54], [0.85, 7.74, 11.3], [2.43, 6.34, 3.25], [8.23, 11.62, 6.04], [11.39, 1.22, 11.81], [4.5, 13.54, 12.57], [9.44, 6.41, 8.9], [8.27, 4.03, 6.77], [3.75, 5.8, 12.01], [1.72, 5.15, 6.51], [11.75, 0.15, 9.06], [2.87, 11.79, 1.03], [4.26, 12.62, 5.96], [6.1, 1.48, 0.48], [0.5, 4.29, 1.17], [13.52, 5.17, 4.17], [8.74, 7.85, 1.54], [2.88, 2.43, 13.35], [8.69, 9.79, 9.3]], "S": [[2.48, 5.29, 1.3], [11.76, 12.56, 2.32], [2.05, 7.34, 6.77], [10.16, 5.17, 7.21], [4.86, 12.08, 0.03], [2.52, 0.29, 12.71], [8.02, 11.69, 8.3], [2.27, 3.93, 8.24], [9.29, 8.69, 12.77], [10.25, 13.87, 10.66], [0.37, 7.09, 3.64], [3.09, 4.82, 4.77], [5.58, 13.92, 7.52], [7.58, 3.14, 0.64], [3.32, 3.63, 11.53], [2.03, 6.99, 12.97], [10.76, 10.44, 9.86], [0.73, 2.7, 13.88], [5.99, 2.81, 9.56], [4.23, 2.67, 0.89], [6.2, 0.75, 12.59], [12.71, 1.89, 10.14], [8.43, 11.15, 1.46], [8.67, 8.2, 7.78], [9.55, 5.75, 0.73], [13.75, 4.71, 6.31], [13.18, 8.78, 11.94], [3.03, 11.8, 7.68], [4.57, 12.24, 10.76], [10.99, 8.8, 1.7], [13.05, 5.58, 0.47], [0.04, 3.35, 3.12], [13.01, 8.74, 8.0], [9.19, 0.03, 0.22], [12.67, 0.4, 13.48], [10.18, 2.97, 12.44], [6.46, 5.32, 7.06], [1.63, 1.26, 5.81], [8.02, 5.62, 10.41], [11.4, 5.59, 3.82], [11.24, 11.49, 13.2], [2.64, 0.92, 9.35], [0.37, 6.09, 9.87], [11.1, 2.63, 1.81], [1.89, 9.13, 9.87], [7.71, 11.64, 12.2], [11.04, 6.68, 10.4], [3.91, 7.96, 2.8]], "Te": [[13.53, 10.45, 4.92], [4.32, 6.74, 9.67], [5.44, 8.84, 12.99], [5.09, 1.73, 4.1], [6.31, 14.03, 2.57], [8.1, 7.59, 4.23], [10.63, 1.2, 6.85], [13.29, 13.02, 5.69], [1.7, 13.68, 2.39], [13.7, 12.82, 8.38], [8.27, 3.48, 4.21], [8.73, 14.07, 5.18], [5.76, 6.23, 13.6], [0.27, 9.24, 1.11], [5.91, 10.78, 4.99], [8.36, 2.14, 8.64], [1.03, 11.23, 13.52], [2.12, 10.36, 4.86], [6.52, 5.48, 3.46], [10.15, 10.08, 5.06]]}}, "density": {"method": "The volume that VASP's r²SCAN+rVV10 gave after the learned potential's quench.", "known_error": "It was about 4% under the measured density in 32 chalcogenide glasses and films.", "g_per_cm3": 3.71}, "thermal_conductivity": {"method": "Calculated by the harmonic theory of Allen and Feldman, in r²SCAN+rVV10 without spin, by our plane-wave PAW DFT code. That relaxed the cell's atoms again at its volume, to 0.003 eV/Å, and found its force constants by perturbation theory, at 300 eV and Γ. They were interpolated to 4×4×4 wavevectors. The long-ranged forces of the Born charges are left out in this cell, and the levels there are smeared by 0.05 eV. A mode's diffusivity sums its couplings to the others by the heat flux, and we gave that sum's delta function a Gaussian's standard deviation of 0.52 meV, which is four spacings of the lower half of the modes. The modes have Bose–Einstein statistics, and the structure is frozen at every temperature. Anharmonicity, the long free paths of sound waves, any electrons' heat and a film's interfaces are left out.", "known_error": "It usually reads low, and it failed its check on changes. For about 35 chalcogenide glasses and films at room temperature, it gave a median of about 0.75 of the measured value, and 0.6 to 1.15 for eight in ten. Most bulk selenides read about 0.7, as did Ge₂Sb₂Te₅, the best-measured film, while one laboratory's films and two Te-rich glasses mostly read high. It followed the changes among bulk Ge–Ga–Se glasses, but among like tellurides it did worse than assuming none. Other temperatures are unchecked, and many such glasses soften or crystallise below 600 K.", "at_300_k_w_per_m_k": 0.165, "along_x_y_and_z_at_300_k_w_per_m_k": [0.153, 0.153, 0.19], "by_temperature_w_per_m_k": {"100 K": 0.141, "150 K": 0.154, "200 K": 0.16, "250 K": 0.163, "300 K": 0.165, "400 K": 0.168, "500 K": 0.169, "600 K": 0.169}, "notes_on_the_results": {"cautions": ["Its response to a field was very uneven, or off by over 10% by the program's estimate, so it was run again without the field."]}}, "run_times": ["r²SCAN+rVV10 relaxation, perturbation theory with a field and Allen–Feldman sums in our DFT code (100 atoms): 912 s on 16 vCPUs (AMD EPYC).", "r²SCAN+rVV10 relaxation, perturbation theory and Allen–Feldman sums in our DFT code (100 atoms): 723 s on 16 vCPUs (AMD EPYC)."]}